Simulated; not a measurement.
{"formula": "Na2ZrS3", "space_group": "C2/m", "property": "spin–orbit splittings at the band edges", "method": {"name": "r²SCAN with spin–orbit coupling", "program": "dft", "known_error": "In our tests on 11 semiconductors with no atom heavier than tellurium, r²SCAN's split-off energies were typically 5% under the measured ones (in Carrier and Wei, arXiv:cond-mat/0403409), while its gaps are usually too narrow, and its spin splittings have had only one test against measurement (Sakano et al., arXiv:1205.3005)."}, "notes": ["The bands, and so the gap, were made self-consistent with spin–orbit coupling, with no atom moved.", "The crystal has an inversion, which with time reversal keeps every level twofold, so no band's spins are split.", "Coordinates of k are in the reciprocal axes of the conventional cell.", "The remaining notes are on the crystal's structure and ground state.", "The gap in r²SCAN is typically 20 to 30% too narrow, by our tests."], "values": {"r²SCAN_gap_without_the_coupling_eV": 2.17, "r²SCAN_gap_with_the_coupling_eV": 2.14, "valence_top_at": "Γ", "conduction_bottom_at": "zone-boundary point k = (0, 1, 0)", "valence_split_off_energy_eV": 0.11, "valence_spin_splitting_meV": 0, "valence_spin_splitting_coefficient_α_eV_Å": 0, "conduction_spin_splitting_meV": 0, "conduction_spin_splitting_coefficient_α_eV_Å": 0}, "structure": {"cell": {"a": 6.661, "b": 11.546, "c": 6.934, "beta": 108.94}, "sites": [["Na", "2a", 0, 0, 0], ["Na", "2d", 0, 0.5, 0.5], ["Na", "4g", 0, 0.3419, 0], ["Zr", "4h", 0, 0.1682, 0.5], ["S", "4i", 0.214, 0, 0.7224], ["S", "8j", 0.2442, 0.1807, 0.2771]], "relaxed_in": "r²SCAN", "starting_structure": "a calculated one from the Materials Project"}, "ground_state": {"method": "r²SCAN", "program": "dft", "energy_above_hull_meV_per_atom": 0, "magnetic_order": "none"}, "notes_on_the_results": {"notes": ["Without the coupling, the valence edge at Γ has three levels within 207 meV. With it, the second pair of levels there lies 66 meV lower than the first, and the third 247 meV lower. That fits one threefold level which the crystal field has split, with a split-off energy of 107 meV, though the levels' orbitals weren't examined.", "Without the coupling, the conduction edge isn't a threefold level that lies clear of the other bands, so it gets no split-off energy."]}, "run_times": {"this_property": ["r²SCAN+SOC single point with band energies (12 atoms, 36 k-points, with a search for the band edges over many further k-points): 19 s on 16 vCPUs (Intel Xeon)."]}}